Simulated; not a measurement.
{"formula": "Zn2Ti3O8", "space_group": "C2/m", "property": "phonon spectrum", "method": {"name": "harmonic phonons by finite displacements in r²SCAN", "program": "Our DFT code for the forces and phonopy 4.13 for the interpolation, with our own scripts for the force constants and sums", "known_error": "In our tests of r²SCAN, 11 of 136 crystals with a measured structure had an imaginary mode, and in 7 crystals whose lowest mode was at 20i to 73i cm⁻¹, VASP's lay within 9 cm⁻¹ of it."}, "notes": ["The force constants are from frozen waves at 6 distinct wavevectors, on a superlattice that is at least 10 Å across.", "The LO–TO splitting is from Born charges and ε∞ found by perturbation theory in our DFT code with r²SCAN.", "The optical frequencies at Γ are without the shift of the longitudinal modes.", "The zone's boundary is listed only where a wave doubles the cell.", "The dispersion's lines are in the reciprocal axes of the conventional cell, and run from Γ up to the wave that doubles the primitive cell. A point with * is interpolated, which is least sure for the lowest branches, and can make a real mode imaginary. At ζ = 0 the longitudinal modes have their shift for that direction. A mode with * that lies below the lowest calculated one may be the interpolation's own error.", "A negative frequency is an imaginary one.", "Wavevectors q are in the reciprocal axes of the conventional cell.", "The remaining notes are on the crystal's structure and ground state.", "The gap in r²SCAN is typically 20 to 30% too narrow, by our tests."], "caution": "Some of these results are doubtful; see the notes after them.", "values": {"has_imaginary_modes": true, "most_imaginary_frequency_cm-1": -34, "most_imaginary_at": "q = (1/2, 1/2, 0)", "highest_frequency_cm-1": 750, "optical_frequencies_at_gamma_cm-1": [70, 80, 135, 152, 155, 165, 191, 204, 211, 215, 258, 290, 294, 339, 348, 361, 370, 381, 411, 417, 435, 443, 445, 454, 467, 477, 534, 537, 542, 584, 584, 593, 650, 668, 684, 716], "highest_longitudinal_frequency_at_gamma_cm-1": 750, "frequencies_at_zone_boundary_cm-1": {"q = (1/2, 1/2, 0)": [-34, 84, 104, 107, 127, 128, 151, 164, 180, 188, 253, 253, 263, 267, 279, 298, 362, 366, 384, 386, 393, 398, 408, 438, 447, 449, 452, 455, 529, 540, 551, 571, 575, 613, 652, 672, 681, 697, 724], "q = (1, 0, 0)": [28, 57, 90, 104, 136, 141, 150, 159, 179, 191, 207, 223, 229, 264, 298, 299, 315, 359, 368, 373, 397, 407, 413, 430, 435, 445, 454, 454, 476, 562, 564, 568, 576, 611, 632, 652, 681, 719, 731], "q = (0, 0, 1/2)": [61, 75, 109, 123, 131, 142, 143, 146, 166, 186, 195, 267, 270, 292, 298, 312, 322, 328, 344, 384, 384, 400, 417, 435, 436, 441, 466, 490, 553, 556, 559, 574, 588, 589, 659, 660, 665, 701, 713], "q = (1, 0, 1/2)": [62, 95, 98, 102, 127, 131, 134, 138, 152, 199, 215, 261, 274, 280, 282, 297, 304, 328, 365, 369, 389, 401, 419, 428, 447, 449, 466, 516, 527, 531, 533, 543, 588, 594, 665, 668, 706, 726, 728], "q = (1/2, 1/2, 1/2)": [81, 94, 108, 109, 139, 141, 155, 159, 163, 201, 226, 260, 267, 299, 316, 328, 335, 351, 364, 370, 384, 393, 402, 410, 419, 446, 453, 477, 512, 532, 563, 583, 583, 595, 660, 680, 681, 706, 722]}, "dispersion_cm-1": {"(ζ, 0, 0)": {"ζ = 0": [0, 0, 0, 70, 80, 135, 152, 155, 190, 191, 204, 211, 230, 258, 290, 294, 339, 350, 361, 370, 381, 411, 417, 435, 445, 447, 454, 467, 477, 534, 537, 581, 584, 584, 650, 652, 684, 716, 731], "ζ = 1/3*": [-22, 26, 72, 75, 91, 135, 146, 157, 184, 191, 209, 210, 234, 261, 292, 294, 331, 354, 366, 368, 385, 411, 412, 432, 445, 448, 452, 464, 478, 539, 543, 570, 582, 600, 644, 651, 686, 716, 732], "ζ = 1/2*": [-6, 32, 77, 98, 107, 136, 142, 158, 179, 190, 209, 213, 236, 262, 294, 295, 324, 357, 367, 369, 389, 409, 412, 431, 443, 449, 451, 461, 478, 543, 552, 568, 579, 608, 637, 652, 685, 717, 732], "ζ = 1": [28, 57, 90, 104, 136, 141, 150, 159, 179, 191, 207, 223, 229, 264, 298, 299, 315, 359, 368, 373, 397, 407, 413, 430, 435, 445, 454, 454, 476, 562, 564, 568, 576, 611, 632, 652, 681, 719, 731]}, "(0, ζ, 0)": {"ζ = 0": [0, 0, 0, 70, 80, 135, 152, 160, 165, 191, 204, 211, 215, 284, 290, 339, 348, 353, 370, 381, 411, 417, 428, 435, 443, 454, 467, 477, 526, 534, 542, 584, 584, 593, 637, 668, 684, 716, 745], "ζ = 1/2*": [-38, 77, 108, 116, 122, 131, 156, 163, 176, 187, 241, 260, 261, 265, 287, 299, 364, 366, 375, 382, 396, 403, 405, 441, 443, 452, 453, 455, 528, 550, 551, 569, 575, 612, 655, 673, 674, 697, 729], "ζ = 7/12*": [-39, 89, 104, 120, 130, 130, 154, 156, 183, 191, 244, 249, 263, 267, 282, 301, 361, 366, 378, 386, 394, 404, 407, 439, 442, 449, 452, 454, 527, 537, 551, 570, 579, 610, 655, 670, 685, 689, 724], "ζ = 1": [28, 57, 90, 104, 136, 141, 150, 159, 179, 191, 207, 223, 229, 264, 298, 299, 315, 359, 368, 373, 397, 407, 413, 430, 435, 445, 454, 454, 476, 562, 564, 568, 576, 611, 632, 652, 681, 719, 731]}, "(0, 0, ζ)": {"ζ = 0": [0, 0, 0, 80, 103, 135, 152, 155, 165, 191, 211, 215, 258, 290, 294, 339, 339, 361, 370, 381, 406, 411, 417, 435, 445, 452, 454, 477, 483, 534, 537, 584, 584, 592, 650, 664, 684, 716, 749], "ζ = 1/4*": [61, 80, 106, 110, 119, 136, 137, 144, 183, 186, 198, 204, 252, 273, 305, 326, 331, 370, 370, 373, 391, 406, 419, 424, 440, 443, 462, 473, 512, 552, 558, 571, 584, 595, 646, 657, 698, 714, 726], "ζ = 1/2": [61, 75, 109, 123, 131, 142, 143, 146, 166, 186, 195, 267, 270, 292, 298, 312, 322, 328, 344, 384, 384, 400, 417, 435, 436, 441, 466, 490, 553, 556, 559, 574, 588, 589, 659, 660, 665, 701, 713]}}, "density_of_states": {"bin_width_cm-1": 40, "percent_of_modes": [0, 2, 7, 9, 6, 4, 6, 5, 6, 8, 9, 8, 3, 6, 6, 2, 5, 6, 2], "percent_imaginary": 0.2}, "mean_frequency_cm-1": null, "zero_point_energy_meV_per_atom": null, "vibrational_entropy_J_per_K_mol_atoms": null, "isochoric_heat_capacity_J_per_K_mol_atoms": null}, "structure": {"cell": {"a": 11.448, "b": 5.997, "c": 5.074, "beta": 124.07}, "sites": [["Zn", "4i", 0.3157, 0, 0.7854], ["Ti", "2a", 0, 0, 0], ["Ti", "4h", 0, 0.2661, 0.5], ["O", "4i", 0.1112, 0, 0.4728], ["O", "4i", 0.3898, 0, 0.5052], ["O", "8j", 0.1062, 0.2319, 0.9551]], "relaxed_in": "r²SCAN", "starting_structure": "a calculated one from the Materials Project"}, "ground_state": {"method": "r²SCAN", "program": "our DFT code", "energy_above_hull_meV_per_atom": 47, "magnetic_order": "none"}, "notes_on_the_results": {"notes": ["There are imaginary modes at 1 of the 6 wavevectors that were calculated. The lowest calculated mode is 34i cm⁻¹ at q = (1/2, 1/2, 0). It has 98% of its kinetic energy on Ti. Ti moves furthest. So the crystal would distort at 0 K, unless zero-point motion prevents it. Heat can make such a structure stable, which harmonic phonons can't show.", "The sums over the modes don't count as values, since they need every mode to be real. With every imaginary mode, which is 0.2% of all, taken as a real one of the same size, the sums over the zone give a mean frequency of 374 cm⁻¹, a zero-point energy of 69.5 meV per atom, and at 298 K an entropy of 18.3 and a heat capacity of 18.7 J/(K·mol of atoms). The lowest gap in the spectrum runs from 615 to 624 cm⁻¹.", "The remaining notes are on the crystal's structure and ground state.", "The crystal's relaxation moved far from the starting structure.", "The crystal lies 47 meV per atom above another structure of this formula, one from the Materials Project in space group P4_332."]}, "run_times": {"this_property": ["Our DFT code, r²SCAN single point, 27 runs (13 atoms, 144 k-points): 17 to 37 s each on 4 vCPUs (AMD EPYC), summing to 12 min.", "Our DFT code, r²SCAN single point, 79 runs (26 atoms, 72 k-points): 12 to 29 s each on 16 vCPUs, summing to 23 min.", "Our DFT code, r²SCAN DFPT permittivity and Born charges with their ground state (13 atoms, 120 k-points, further k-points of its own for the field's response): 14 s on 16 vCPUs (Intel Xeon).", "phonopy, phonon spectrum and thermal properties from given force constants (13 atoms): 11 s on 4 vCPUs (Intel Xeon).", "phonopy, phonon density of states from given force constants (13 atoms): 5 s on 4 vCPUs (Intel Xeon).", "phonopy, phonon dispersion from given force constants (13 atoms): 2 s on 4 vCPUs (Intel Xeon).", "Together these used 7.1 vCPU-hours."]}}